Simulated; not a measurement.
{"formula": "Ac2GeBr2", "space_group": "R-3m", "property": "spin–orbit splittings at the band edges", "method": {"name": "r²SCAN with spin–orbit coupling", "program": "dft", "known_error": "In our tests on 11 semiconductors with no atom heavier than tellurium, r²SCAN's split-off energies were typically 5% under the measured ones (in Carrier and Wei, arXiv:cond-mat/0403409), while its gaps are usually too narrow, and its spin splittings have had only one test against measurement (Sakano et al., arXiv:1205.3005)."}, "notes": ["The bands, and so the gap, were made self-consistent with spin–orbit coupling, with no atom moved.", "The crystal has an inversion, which with time reversal keeps every level twofold, so no band's spins are split.", "Coordinates of k are in the reciprocal axes of the conventional cell."], "caution": "The crystal's structure or ground state is in some doubt; see the notes after the results.", "structure": {"cell": {"a": 4.602, "c": 30.03}, "sites": [["Ac", "6c", 0, 0, 0.3915], ["Ge", "3a", 0, 0, 0], ["Br", "6c", 0, 0, 0.2153]], "relaxed_in": "r²SCAN+rVV10", "starting_structure": "a guess, made by putting other elements into a structure that a learned potential had relaxed, and scaling its cell"}, "values": {"r²SCAN_gap_without_the_coupling_eV": 0.74, "r²SCAN_gap_with_the_coupling_eV": 0.68, "valence_top_at": "zone-boundary point k = (0.5, 0, 0.5)", "conduction_bottom_at": "zone-boundary point k = (0, 0.5, 1)", "valence_spin_splitting_meV": 0, "valence_spin_splitting_coefficient_α_eV_Å": 0, "conduction_spin_splitting_meV": 0, "conduction_spin_splitting_coefficient_α_eV_Å": 0}, "ground_state": {"method": "r²SCAN+rVV10", "program": "dft", "energy_above_hull_meV_per_atom": 6, "magnetic_order": "none"}, "notes_on_the_results": {"notes": ["Without the coupling, neither edge is a threefold level that lies clear of the other bands, so no split-off energy is given.", "The remaining notes are on the crystal's structure and ground state.", "The crystal lies 6 meV per atom above another structure of this formula, one built by analogy with a form of Gd₂GeBr₂, in space group P-3m1.", "At its size, the gap in r²SCAN+rVV10 is typically 20 to 40% too narrow, by our tests, and can be under half the real one."]}, "run_times": {"this_property": ["r²SCAN single point, 2 runs (5 atoms): 8 s (50 k-points) and 21 s (256 k-points) on 4 vCPUs (Intel Xeon).", "r²SCAN single point with band energies, 2 runs (5 atoms, 121 k-points): 22 s (bands at 41 k-points) and 23 s (bands at 94 k-points) on 4 vCPUs (Intel Xeon).", "r²SCAN+SOC single point with band energies (5 atoms, 100 k-points, with a search for the band edges over many further k-points): 2.1 min on 16 vCPUs (Intel Xeon).", "Together these used 39 vCPU-minutes."]}}